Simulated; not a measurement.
{"formula": "Ga2Te2ICl", "space_group": "Cm", "property": "effective masses", "method": {"name": "r²SCAN+rVV10 without spin–orbit coupling or phonons, as the bare bands' conductivity masses, averaged over each edge's carriers at 300 K", "program": "The DFT code and BoltzTraP2 26.3.1", "known_error": "In our tests against HSE06 with spin–orbit coupling, r²SCAN's mean masses were 8% off for the electrons of 12 semiconductors and 13% off for the holes of nine, which were mostly too light."}, "notes": ["A carrier's mass is the harmonic mean over directions.", "The distance to the next band is the least at one k-point, among the states within 0.1 eV of the edge.", "Spin–orbit coupling on its heavy atoms can change the masses markedly.", "Coordinates of k are in the reciprocal axes of the conventional cell.", "The remaining notes are on the crystal's structure and ground state.", "With spin–orbit coupling a gap in r²SCAN+rVV10 is usually too narrow, so it needn't be nearer the real one than the gap without."], "caution": "The crystal's structure or ground state is in some doubt; see the notes after the results.", "values": {"electron_mass_mₑ": 0.34, "electron_masses_by_direction_mₑ": {"along b": 0.15, "at 18° from c": 0.53, "at 18° from the normal to the bc plane": 3.3}, "electron_density_of_states_mass_mₑ": 0.65, "effective_density_of_conduction_states_at_300_K_per_cm3": 1.3e+19, "conduction_bottom_at": "zone-boundary point k = (0, 0, 0.5)", "distance_to_the_next_conduction_band_eV": 2.08, "hole_mass_mₑ": 0.73, "hole_masses_by_direction_mₑ": {"along b": 0.31, "at 30° from the normal to the ab plane": 1.8, "at 8° from [10−1]": 2.9}, "hole_density_of_states_mass_mₑ": 1.1, "effective_density_of_valence_states_at_300_K_per_cm3": 2.9e+19, "valence_top_at": "Γ", "distance_to_the_next_valence_band_eV": 0.04}, "structure": {"cell": {"a": 15.643, "b": 4.085, "c": 6.411, "beta": 92.84}, "sites": [["Ga", "2a", 0, 0, 0], ["Ga", "2a", 0.3338, 0, 0.0756], ["Te", "2a", 0.4912, 0, 0.2632], ["Te", "2a", 0.8415, 0, 0.8139], ["I", "2a", 0.1162, 0, 0.7454], ["Cl", "2a", 0.234, 0, 0.2972]], "relaxed_in": "r²SCAN+rVV10", "starting_structure": "a calculated one from the Open Quantum Materials Database"}, "ground_state": {"method": "r²SCAN+rVV10", "program": "dft", "energy_above_hull_meV_per_atom": 52, "magnetic_order": "none"}, "notes_on_the_results": {"notes": ["The remaining notes are on the crystal's structure and ground state.", "The crystal's relaxation moved far from the starting structure.", "At its size, the gap in r²SCAN+rVV10 is typically 20 to 40% too narrow, by our tests, and can be under half the real one."]}, "run_times": {"this_property": ["r²SCAN+rVV10 single point with band energies, 2 runs (6 atoms, 48 k-points): 32 s (bands at 69 k-points) and 35 s (bands at 83 k-points) on 4 vCPUs (Intel Xeon).", "r²SCAN+rVV10 single point with band energies, 4 runs (6 atoms, 48 k-points): from 11 s (bands at 256 k-points) to 20 s (bands at 183 k-points) on 16 vCPUs, summing to 61 s.", "BoltzTraP2, band interpolation and Boltzmann transport (6 atoms, 3 bands, 551 irreducible k-points): 16 s on 4 vCPUs (AMD EPYC).", "Together these used 22 vCPU-minutes."]}}